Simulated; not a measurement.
{"formula": "NaMnSi2O6", "space_group": "C2/c", "property": "magnetocrystalline anisotropy and orbital moments", "method": {"name": "r²SCAN with spin–orbit coupling, in the projected form, by second variation", "program": "dft", "known_error": "Our tests hardly cover such a crystal, and so don't give its error. r²SCAN has no unique form for spins that can tilt. On 60 random magnets with small cells, in the DFT code but with older PAW data and coarser k-meshes, the spin–orbit part in its multicollinear form, which we trust less, differed from the projected form's by a median of 21%, and had the other sign for 6. In the projected form, second variation came within 10% of self-consistent runs for 56 of the 58 of those that had both."}, "notes": ["The anisotropy field is 2K/M, the magnetic hardness is √(K/μ₀M²), and the bound on the energy product is for a coercivity as large as that field.", "None of the insulators with first-row d³ or high-spin d⁵ ions that we set against measurement had a measured anisotropy over 0.3 meV per magnetic atom. Where the calculated one was larger, PBE and r²SCAN have differed by as much as a factor of two or three.", "The anisotropy is for 0 K, and includes the dipolar energy. We haven't tested the orbital moments against measurements.", "An element's sites are numbered as they come in the structure.", "The remaining notes are on the crystal's structure and ground state.", "In our tests on oxides, the gap in r²SCAN with a U missed measured ones by 0.5 eV on average, and was about as often too wide as too narrow.", "r²SCAN+U can choose the wrong magnetic order, or give one to a crystal that really has none."], "caution": "Some of these results are doubtful; see the notes after them.", "values": {"anisotropy_constant_MJ_per_m3": 1.13, "anisotropy_energy_meV_per_magnetic_atom": 0.75, "easy_axis": "[0.25 0 1]", "direction_is_clear_of_the_known_error": null, "anisotropy_field_T": 6.5, "magnetic_hardness_parameter": 2.72, "bound_on_the_energy_product_kJ_per_m3": 38, "spin_magnetisation_T": 0.44, "orbital_moments_μB": {"spins along [0.25 0 1]": {"Mn": -0.025}, "spins along [3 0 −1]": {"Mn": -0.004}}}, "structure": {"cell": {"a": 9.523, "b": 8.618, "c": 5.369, "beta": 105.1}, "sites": [["Na", "4e", 0, 0.2022, 0.25], ["Mn", "4e", 0, 0.5937, 0.25], ["Si", "8f", 0.2055, 0.0885, 0.7522], ["O", "8f", 0.1183, 0.4234, 0.1636], ["O", "8f", 0.1387, 0.2596, 0.695], ["O", "8f", 0.1435, 0.0082, 0.98]], "relaxed_in": "r²SCAN+U (U = 1.7 eV on Mn)", "starting_structure": "a measured one from the Crystallography Open Database"}, "ground_state": {"method": "r²SCAN+U", "program": "dft", "energy_above_hull_meV_per_atom": 0, "magnetic_order": "ferromagnetic"}, "notes_on_the_results": {"notes": ["These values may be far off, even in sign, since it is an insulator whose Mn has 4 of one spin's d orbitals, and none of the other's, over 80% full.", "Spin–orbit coupling is added to the collinear state by second variation. In r²SCAN the spin moments within atomic spheres are Mn 3.29, O1 0.04 μB. This calculation leaves out the U, so its moments and gap differ from the ground state's. Without spin–orbit coupling, and on a rough k-mesh, the gap is about 1.0 eV.", "The easiest direction comes out as [0.25 0 1]. Spins along [3 0 −1] cost 0.75 meV per magnetic atom more, and along b, the hardest, 0.76. The barrier between the first two is K = 1.13 MJ/m³.", "In meV per magnetic atom, the energy along [3 0 −1] less that along [0.25 0 1] is made of +0.72 from spin–orbit coupling in second variation and +0.03 from the dipolar fields between the atoms (without a sample's shape). Half the change in each element's spin–orbit energy is Na +0.00, Mn +0.74, Si +0.00, O −0.02. That splits what two elements cause together equally between them, and would add up to the first part if second order were exact.", "Orbital moments are means over a site's atoms, projected on orthogonalised (Löwdin) atomic orbitals, in second variation, and positive where parallel to the atom's spin.", "The dipolar part is summed over the spin density of the run without spin–orbit coupling. It leaves out each atom's field on itself, taking an atom to be all the points that lie nearest to it. With touching spheres as the atoms, it would be +0.05 meV per magnetic atom, in place of +0.03.", "In its projected form, r²SCAN sees the spin density only along the direction that is being tested, so a tilt of the spins away from that direction has no exchange field.", "The finest k-mesh has 432 points, with a smearing of 0.05 eV. The directions are compared by their free energies at that smearing. The PAW data and the cutoff, of 594 eV, are the defaults of the DFT code."]}, "run_times": {"this_property": ["r²SCAN single point (20 atoms, 54 k-points, spin-polarised): 24 s on 4 vCPUs (Intel Xeon).", "NumPy and SciPy, dipolar sum over the spin density: 18 s on 4 vCPUs (Intel Xeon).", "r²SCAN single point with force-theorem magnetic anisotropy, continued from the converged state (20 atoms, 54 k-points, 432-point k-mesh for the non-self-consistent bands, spin-polarised): 3.8 min on 4 vCPUs (Intel Xeon).", "Together these used 18 vCPU-minutes."]}}